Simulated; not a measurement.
{"film": "amorphous Si₂N₂O", "gas": "Kr", "method": "Plane-wave PAW DFT in VASP 6.6.1, at Γ, in fixed periodic cells with one neutral molecule or atom of the gas. The learned potential PET-MAD-S 1.6, with D3, proposed the sites and paths, and chose the optimiser's steps. Any structure here was then relaxed on r²SCAN+rVV10's own forces, with a cutoff of 400 eV and VASP's standard PAW datasets for most non-metals. Those settings also gave the vibrations, and leave multiple bonds such as N₂'s about 1% too long. Energies are single points at those structures, with more accurate datasets and a cutoff of 600 eV, in r²SCAN+rVV10, rev-vdW-DF2, PBE0-D3(BJ) and r²SCAN. The last lacks long-range dispersion, and any of them may prefer another site or path than the first's. Spin is assumed to be absent. Energies have no zero-point or thermal term, unless they say so.", "cells": "The film is modelled by 6 periodic cells, with no surface, which were chosen from 32 for a low energy, a wide gap and few dangling bonds. First the learned potential PET-MAD-S 1.6 quenched 1 from the melt at a median of about 60 K/ps, with springs to keep hot anions from pairing; learned NEP potentials quenched 5 from the melt at a median of about 4 K/ps and a chosen density, with springs against gas molecules, and the learned PET-MAD-S 1.6 annealed those. r²SCAN, in an earlier build of our DFT code, then aged each by keeping whichever of over 100 local disturbances lowered it, and r²SCAN+rVV10 relaxed it to zero stress. This case tried 5 of them, with their atoms relaxed again in VASP.", "check_against_measurements": "This case has no verdict of its own. r²SCAN+rVV10's medians, with zero-point energy, were compared with measurements by marks that were set beforehand. Plain, melt-quenched amorphous SiO₂ passes, against silica glass. For He, Ne, H₂, O₂, Ar and N₂ the barriers to diffusion are off by 0.11 eV (14%) on average, and the permeabilities, at 200 to 1,000 °C, by a factor of 5. With Kr too, the permeabilities' activation energies are off by 0.16 eV (19%). Ar's barriers are too high, and O₂'s and N₂'s too low. SiO₂ of ordinary density that was built by bond switching is too open: its permeabilities are about 30 times too high, and their activation energies just miss their mark of 25%. A looser set of four barriers to diffusion, whose real films may differ from these cells, is off by 44%, and misses its mark of 35%. He's in amorphous ZrSiO₄ is within 1%, and water's is too low by under 10% in SiO₂ and by about a quarter in porous SiCOH, but H₂'s in hydrogenated carbon is six times too high. Against membranes that probably have pores or defects, with no mark, the activation energies of He and H₂ in SiC:H are six to eight times too high, and in the most methylated SiCOH, He's is about 20% too high and CO₂'s a third of the measured one. So a deposited film may pass a gas far more easily than these cells do.", "known_errors": "These are of the barrier to permeation in r²SCAN+rVV10, with percentages of the values' mean size. A case's cells scatter by 0.42 eV (37%) on average, as a standard deviation, so a median of five is itself rough. In cells of 22 films, nearly all of light elements, eight k-points or single points in a second code (our DFT code) each moved it by under 0.01 eV (under 1%) on average. Relaxing at the final settings moved it by 0.02 eV (1%), mostly through one cell that fell by a fifth. In the learned potential, eight copies of the cell with one molecule lowered it by 0.04 eV (3%) on average, and by up to 0.12 eV, in the 20 that converged. A harder search from another seed gave the same value, to 0.03 eV, in 24 of 28 cells, a lower one in two, a higher one in one, and no path in one. ", "film_alone": {"atoms_in_a_cell": {"N": 44, "O": 22, "Si": 44}, "density_g_per_cm3": 2.83, "median_gap_at_Γ_eV": {"r²SCAN+rVV10": 3.74, "rev-vdW-DF2": 3.25, "PBE0-D3(BJ)": 5.47, "r²SCAN": 3.81}}, "definitions": "A cell's path is the lowest that was found on which the gas can go on without end, in any one direction, through the periodic film. A window is a narrow place between two voids, and a top is a maximum of the energy along a path. The barrier to permeation is the highest top's energy minus the free gas's, and is negative where the whole path lies below that. The barrier to diffusion is that top's energy minus the cell's lowest site's, for a gas that has come to equilibrium among the sites. The gas has to stay whole, with no new covalent bond, though it may bind to a metal's ion, and H₂O, NH₃, HF and H₂ to any cation. Nothing here includes pinholes, cracks, grain boundaries, pores wider than a cell or transport after a reaction, any of which can carry far more in a real film. The potential searched the windows, dropping any hop in which the gas reacts, and it alone shows that a path joins up. DFT converged those of its tops that could be the highest, and their rivals, and then relaxed to both sides of the highest. A ring is a loop of the film's bonds at that top. The gas is followed in straight lines from the top to the minima on both sides, and may cross the smallest ring well before or after the top, which counts only if that ring is still whole. A larger ring is also named if one was found around the gas at the top. A top's lowest vibration is taken for the one along the path, and is left out. The gas's vibrations are harmonic, with the film held. One whose force constant is negative or under 0.05 eV/Å² is listed as soft, and is raised to that wherever it's used. The film's strain energy is that of its atoms as they stand, with the gas taken away, minus the relaxed film's. Two of the film's atoms count as bonded up to 0.33 Å beyond their covalent radii's sum, but not a metal to a metal, Si or Ge, nor two cations that only share an edge. A bond is listed as broken or made only if their distance also changes by more than 0.5 Å.", "cells_with_a_value": 5, "median_barrier_to_permeation_eV": {"r²SCAN+rVV10": 6.46, "rev-vdW-DF2": 6.3, "PBE0-D3(BJ)": 6.2, "r²SCAN": 6.8}, "methods_with_dispersion_agree_on_that": {"on_the_sign": true, "spread_eV": 0.26, "as_a_percent_of_r²SCAN+rVV10's": 4}, "median_barrier_to_diffusion_eV": {"r²SCAN+rVV10": 5.62, "rev-vdW-DF2": 5.25, "PBE0-D3(BJ)": 5.44, "r²SCAN": 5.61}, "r²SCAN+rVV10's_medians_with_the_gas's_zero-point_energy_eV": {"permeation": 6.49, "diffusion": 5.63}, "rough_permeability": {"about": "By transition-state theory at each cell's highest top alone: (kT/h) × (q_top/q_gas) × exp(−E/kT) × L²/(3V) ÷ RT. E is the barrier to permeation with no zero-point energy, L the path's repeat and V the cell's volume. q_top is the partition function of the gas's vibrations there, less the lowest, and q_gas the free ideal gas's in a unit volume, both from the bottoms of their wells. Every method takes r²SCAN+rVV10's vibrations. For a dilute gas, the flux through a film is this times the difference in pressure, divided by the thickness. It leaves out other paths and tops, tunnelling, the film's own motion and any change in the film on heating. It's therefore uncertain by a power of ten at best, and by many where the barrier is high, the film is cold or the cells differ.", "median_log10_of_mol_per_m_s_Pa": {"25 °C": {"r²SCAN+rVV10": -124.3, "rev-vdW-DF2": -121.8, "PBE0-D3(BJ)": -120.0, "r²SCAN": -130.1}, "200 °C": {"r²SCAN+rVV10": -83.8, "rev-vdW-DF2": -82.2, "PBE0-D3(BJ)": -81.1, "r²SCAN": -87.4}, "400 °C": {"r²SCAN+rVV10": -63.3, "rev-vdW-DF2": -62.2, "PBE0-D3(BJ)": -61.4, "r²SCAN": -65.8}, "900 °C": {"r²SCAN+rVV10": -42.5, "rev-vdW-DF2": -42.0, "PBE0-D3(BJ)": -41.5, "r²SCAN": -44.0}}, "r²SCAN+rVV10's_in_each_cell": {"25 °C": [-124.3, -126.5, -142.4, -115.7, -100.3], "200 °C": [-83.8, -85.2, -95.2, -78.4, -68.7], "400 °C": [-63.3, -64.3, -71.3, -59.5, -52.7], "900 °C": [-42.5, -43.2, -47.1, -40.4, -36.5]}}, "by_cell": {"cell 1": {"search": "The potential tried 71 windows and relaxed 17 hops among 18 sites, in 10,769 force calls. The path repeats after 10.8 Å. DFT was run at 1 of its 4 tops, and at 0 of rival paths.", "highest_top": {"energy_above_the_free_gas_eV": {"r²SCAN+rVV10": 6.46, "rev-vdW-DF2": 6.45, "PBE0-D3(BJ)": 6.2, "r²SCAN": 6.8}, "r²SCAN+rVV10": {"it_is": "a converged saddle", "zero-point_energy_above_the_free_gas's_eV": 0.03, "gas's_wavenumbers_per_cm": [210, 270], "nearest_contacts_Å": "Kr···Si 2.35, Kr···O 2.48, Kr···N 2.57, Kr···N 2.59, Kr···N 2.74, Kr···Si 2.81", "gas's_Bader_charge": -0.03, "from_its_centre_to_the_untouched_film's_nearest_atom_Å": 1.72, "film's_largest_move_Å": "N 0.96", "film's_strain_energy_eV": 3.54, "film's_bonds_changed": {"broken": {"Si–N": 1}}, "film's_atoms_within_4_Å_of_that_centre": "Si -1.10 0.80 -1.92; O -0.13 -0.60 2.40; N -2.30 -1.08 0.41; N 2.33 0.31 -1.09; N 0.26 1.76 -2.09; Si -1.61 -1.29 1.91; Si 1.73 1.96 -1.10; O 1.74 2.42 0.50; O -1.21 -0.55 -2.75; N -2.42 1.51 -1.15; Si 1.30 -1.38 2.42; Si -3.09 0.31 0.16; Si 3.18 -0.18 0.38; N 1.54 -2.66 1.22; N 2.69 -0.49 2.02; Si 2.12 -0.77 -2.55; N -1.14 -2.92 2.00; N -3.11 1.23 1.63; O 2.11 -2.33 -2.08"}}, "barrier_to_diffusion_eV": {"r²SCAN+rVV10": 6.08, "rev-vdW-DF2": 5.99, "PBE0-D3(BJ)": 5.85, "r²SCAN": 6.04}, "the_step_across_that_top_in_r²SCAN+rVV10": {"gas's_move_Å": 6.3, "film's_largest_move_Å": 0.3, "smallest_ring_found_that_the_gas_passes_through": "Si₆N₅O", "top_above_the_minima_on_its_two_sides,_at_the_relaxations'_settings_eV": [4.41, 6.11]}}, "cell 2": {"search": "The potential tried 74 windows and relaxed 40 hops among 32 sites, in 16,895 force calls. The path repeats after 10.7 Å. DFT was run at 1 of its 3 tops, and at 5 of rival paths.", "highest_top": {"energy_above_the_free_gas_eV": {"r²SCAN+rVV10": 6.58, "rev-vdW-DF2": 6.3, "PBE0-D3(BJ)": 6.35, "r²SCAN": 6.95}, "r²SCAN+rVV10": {"it_is": "a converged saddle", "zero-point_energy_above_the_free_gas's_eV": 0.03, "gas's_wavenumbers_per_cm": [230, 280], "nearest_contacts_Å": "Kr···Si 2.46, Kr···Si 2.50, Kr···N 2.52, Kr···O 2.57, Kr···N 2.58, Kr···Si 2.61", "gas's_Bader_charge": -0.05, "from_its_centre_to_the_untouched_film's_nearest_atom_Å": 2.04, "film's_largest_move_Å": "O 0.56", "film's_strain_energy_eV": 1.88, "film's_bonds_changed": "none", "film's_atoms_within_4_Å_of_that_centre": "Si -0.22 -2.29 0.87; Si -2.14 -0.47 -1.21; N 1.10 2.11 -0.83; O -0.02 -1.32 2.20; N -1.40 -2.09 -0.60; Si -0.65 2.42 -0.74; N -1.63 1.29 -1.60; Si 2.05 1.63 0.55; N 1.50 -2.17 0.59; N 1.65 0.89 2.01; Si 1.71 -1.06 2.05; O -1.10 2.52 0.87; O 1.92 -0.03 -2.41; O -3.20 -0.37 0.00; O 3.16 0.67 -0.12; Si 2.15 1.55 -2.14; Si 2.51 -2.78 -0.62; N -2.59 -0.49 -2.89; Si -1.97 1.15 -3.28"}}, "barrier_to_diffusion_eV": {"r²SCAN+rVV10": 5.62, "rev-vdW-DF2": 5.25, "PBE0-D3(BJ)": 5.44, "r²SCAN": 5.61}, "the_step_across_that_top_in_r²SCAN+rVV10": {"gas's_move_Å": 5.3, "film's_largest_move_Å": 0.8, "smallest_ring_found_that_the_gas_passes_through": "Si₅N₄O", "top_above_the_minima_on_its_two_sides,_at_the_relaxations'_settings_eV": [2.82, 4.42]}}, "cell 3": {"search": "The potential tried 72 windows and relaxed 51 hops among 26 sites, in 27,207 force calls. The path repeats after 10.5 Å. DFT was run at 3 of its 5 tops, and at 2 of rival paths.", "highest_top": {"energy_above_the_free_gas_eV": {"r²SCAN+rVV10": 7.53, "rev-vdW-DF2": 7.31, "PBE0-D3(BJ)": 7.41, "r²SCAN": 7.91}, "r²SCAN+rVV10": {"it_is": "a converged saddle", "zero-point_energy_above_the_free_gas's_eV": 0.03, "gas's_wavenumbers_per_cm": [190, 290], "nearest_contacts_Å": "Kr···Si 2.24, Kr···O 2.40, Kr···O 2.64, Kr···O 2.71, Kr···O 2.72, Kr···N 2.76", "gas's_Bader_charge": -0.03, "from_its_centre_to_the_untouched_film's_nearest_atom_Å": 1.46, "film's_largest_move_Å": "O 1.72", "film's_strain_energy_eV": 5.03, "part_of_that_which_stays_once_the_film_is_relaxed_without_the_gas_eV": 1.42, "film's_bonds_changed": {"broken": {"Si–N": 1, "Si–O": 2}, "made": {"Si–O": 2}}, "film's_atoms_within_4_Å_of_that_centre": "Si 1.33 -1.56 -0.89; O -1.17 1.17 1.73; O 2.48 -0.51 -0.76; O -0.06 2.71 0.01; O 0.48 -1.48 -2.23; N 0.71 -0.77 2.56; N 0.87 1.45 -2.35; Si -2.56 -0.62 1.21; Si -0.38 2.46 -1.56; N -1.92 1.60 -1.60; N -2.03 -2.10 0.60; Si -0.68 0.19 2.95; N 1.39 -2.76 0.25; Si 0.31 -0.04 -3.11; Si -0.94 2.81 1.41; Si 1.24 -2.34 1.97; N -2.21 -0.60 2.83; O 2.67 1.01 2.30; N -3.59 0.53 0.60; Si -3.10 1.96 -0.34; Si 2.32 -0.37 3.03; O 2.40 2.97 0.45"}}, "barrier_to_diffusion_eV": {"r²SCAN+rVV10": 6.93, "rev-vdW-DF2": 6.64, "PBE0-D3(BJ)": 6.89, "r²SCAN": 6.93}, "the_step_across_that_top_in_r²SCAN+rVV10": {"gas's_move_Å": 4.2, "film's_largest_move_Å": 1.7, "smallest_ring_found_that_the_gas_passes_through": "Si₆N₃O₃", "top_above_the_minima_on_its_two_sides,_at_the_relaxations'_settings_eV": [3.21, 1.8]}}, "cell 4": {"search": "The potential tried 71 windows and relaxed 15 hops among 21 sites, in 10,098 force calls. The path repeats after 10.8 Å. DFT was run at 1 of its 4 tops, and at 0 of rival paths.", "highest_top": {"energy_above_the_free_gas_eV": {"r²SCAN+rVV10": 5.95, "rev-vdW-DF2": 5.74, "PBE0-D3(BJ)": 5.72, "r²SCAN": 6.32}, "r²SCAN+rVV10": {"it_is": "a converged saddle", "zero-point_energy_above_the_free_gas's_eV": 0.03, "gas's_wavenumbers_per_cm": [180, 280], "nearest_contacts_Å": "Kr···N 2.46, Kr···O 2.54, Kr···N 2.65, Kr···Si 2.72, Kr···Si 2.82, Kr···Si 2.85", "gas's_Bader_charge": -0.03, "from_its_centre_to_the_untouched_film's_nearest_atom_Å": 1.81, "film's_largest_move_Å": "N 0.66", "film's_strain_energy_eV": 2.45, "film's_bonds_changed": "none", "film's_atoms_within_4_Å_of_that_centre": "N -1.61 -1.52 1.08; O 1.46 0.81 -1.91; N 1.13 2.29 0.72; Si 1.44 2.14 -0.86; Si -0.31 2.36 1.53; Si 2.15 -0.69 -1.73; N 1.08 -2.08 -1.68; Si -2.08 -1.91 -0.58; Si -2.09 -0.24 2.08; N -1.55 -1.43 -2.18; N -1.29 1.24 2.51; O -1.56 2.64 0.41; N 3.14 -0.44 -0.29; Si -0.37 -2.49 1.97; O 0.69 -3.01 0.88; O 2.40 0.06 2.71; Si -0.19 -2.26 -2.86; Si 1.38 -3.35 -0.55; O -3.54 -1.16 -0.79; N 0.59 -1.95 3.34; N 0.94 3.43 -1.75; N -3.67 0.19 1.49"}}, "barrier_to_diffusion_eV": {"r²SCAN+rVV10": 4.55, "rev-vdW-DF2": 4.2, "PBE0-D3(BJ)": 4.45, "r²SCAN": 4.56}, "the_step_across_that_top_in_r²SCAN+rVV10": {"gas's_move_Å": 5.4, "film's_largest_move_Å": 0.7, "smallest_ring_found_that_the_gas_passes_through": "Si₆N₅O", "top_above_the_minima_on_its_two_sides,_at_the_relaxations'_settings_eV": [4.57, 1.42]}}, "cell 5": {"search": "The potential tried 72 windows and relaxed 10 hops among 18 sites, in 8,667 force calls. The path repeats after 10.6 Å. DFT was run at 2 of its 3 tops, and at 1 of rival paths.", "highest_top": {"energy_above_the_free_gas_eV": {"r²SCAN+rVV10": 5.04, "rev-vdW-DF2": 4.92, "PBE0-D3(BJ)": 4.85, "r²SCAN": 5.39}, "r²SCAN+rVV10": {"it_is": "a converged saddle", "zero-point_energy_above_the_free_gas's_eV": 0.03, "gas's_wavenumbers_per_cm": [190, 280], "nearest_contacts_Å": "Kr···N 2.44, Kr···Si 2.51, Kr···O 2.51, Kr···O 2.55, Kr···O 2.68, Kr···O 2.75", "gas's_Bader_charge": 0.01, "from_its_centre_to_the_untouched_film's_nearest_atom_Å": 1.98, "film's_largest_move_Å": "O 0.53", "film's_strain_energy_eV": 1.98, "film's_bonds_changed": "none", "film's_atoms_within_4_Å_of_that_centre": "N 0.10 2.36 0.59; Si -1.22 -2.19 0.03; O 0.28 -2.38 -0.73; O 2.45 -0.69 -0.18; O -2.39 -1.10 -0.50; O -2.26 1.36 0.81; Si -1.05 1.85 1.75; Si 1.85 -1.96 -1.05; N -0.48 0.84 3.05; Si -3.20 0.14 0.19; Si -0.46 3.17 -0.75; Si 1.72 2.64 0.99; N 2.63 2.00 -0.31; N -1.69 -2.34 1.78; O 2.01 1.74 2.32; Si 3.53 0.52 -0.22; O -1.65 2.67 -1.73; N 2.21 -1.53 -2.69; N 1.83 1.39 -3.13; O 0.89 3.41 -1.63; Si 2.29 2.60 -1.90"}}, "barrier_to_diffusion_eV": {"r²SCAN+rVV10": 5.36, "rev-vdW-DF2": 5.19, "PBE0-D3(BJ)": 5.17, "r²SCAN": 5.37}, "the_step_across_that_top_in_r²SCAN+rVV10": {"gas's_move_Å": 5.6, "film's_largest_move_Å": 0.3, "smallest_ring_found_that_the_gas_passes_through": "Si₆N₂O₄", "top_above_the_minima_on_its_two_sides,_at_the_relaxations'_settings_eV": [5.37, 2.22]}}}, "notes_on_the_results": {"doubts": ["At cell 3's lowest site, the film has settled 0.03 eV below its first form, even with the gas taken out, so that energy counts from the settled film."]}, "run_times": ["r²SCAN+rVV10 relaxation and vibrations of the free gas, in VASP (1 atoms): 47 s on 16 vCPUs (AMD EPYC).", "single points in r²SCAN+rVV10, then rev-vdW-DF2, then r²SCAN, then PBE0-D3(BJ), in VASP, 17 runs (1 to 111 atoms): 177 to 1,944 s each on 16 vCPUs (AMD EPYC, Intel Xeon).", "r²SCAN+rVV10 relaxation of the film alone, in VASP, 11 runs (110 atoms): 142 to 732 s each on 16 vCPUs (AMD EPYC, Intel Xeon).", "the search for sites and paths with the learned potential PET-MAD-S 1.6, 5 runs (111 atoms): 1,522 to 4,991 s each on 16 vCPUs (AMD EPYC, Intel Xeon).", "r²SCAN+rVV10 relaxation of the gas at a site, in VASP, 11 runs (111 atoms): 112 to 218 s each on 16 vCPUs (AMD EPYC, Intel Xeon).", "r²SCAN+rVV10 search for the saddle at a top, in VASP, 16 runs (111 atoms): 266 to 567 s each on 16 vCPUs (AMD EPYC, Intel Xeon).", "r²SCAN+rVV10 relaxations from both sides of the highest top, in VASP, 5 runs (111 atoms): 844 to 1,584 s each on 16 vCPUs (AMD EPYC, Intel Xeon).", "single points in r²SCAN+rVV10, in VASP, 10 runs (110 atoms): 174 to 318 s each on 16 vCPUs (AMD EPYC, Intel Xeon).", "r²SCAN+rVV10 vibrations of the gas in the held film, in VASP, 10 runs (111 atoms): 293 to 538 s each on 16 vCPUs (AMD EPYC, Intel Xeon)."]}